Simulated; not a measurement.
{"formula": "CaAsO3", "space_group": "Cmcm", "property": "optical response and colour of a metal", "method": {"name": "r²SCAN", "program": "dft", "known_error": "In our tests on 21 metals, its reflectance near 633 nm missed the measured one by 4 percentage points in the median, but by 19 to 28 in copper, TiN and AuAl₂, and in an earlier test by 38 in VN."}, "notes": ["The spectrum is that of independent particles, without local fields or spin–orbit coupling. The free electrons' damping isn't calculated, but taken as 0.1 eV. The transitions between bands are smeared by 0.1 eV, and their lifetimes, which would smooth peaks and dips, are left out.", "The lowest plasmon is taken as the first energy at which ε₁ rises through zero with an ε₂ under 2, or under 5 if that zero is sharp. The strongest peak of energy loss can lie far higher."], "caution": "Some of these results are doubtful; see the notes after them.", "structure": {"cell": {"a": 3.57, "b": 12.824, "c": 5.79}, "sites": [["Ca", "4c", 0, 0.1725, 0.25], ["As", "4c", 0, 0.4265, 0.25], ["O", "4c", 0, 0.9795, 0.25], ["O", "8f", 0, 0.3401, 0.0212]], "relaxed_in": "r²SCAN", "starting_structure": "a calculated one from the Alexandria database"}, "values": {"unscreened_plasma_energy_of_free_electrons_eV": 3.93, "least_unscreened_plasma_energy_over_polarisations_eV": 0.19, "polarisation_of_plasmon_and_onset": "along a", "lowest_plasmon_eV": 3.4, "interband_onset_eV": 4.05, "width_of_clear_window_above_plasmon_eV": 0.66, "reflectance_percent": {"450 nm": 38, "550 nm": 39, "633 nm": 39, "650 nm": 39}, "permittivity_at_633_nm": {"ε1": -0.37, "ε2": 0.2}, "interband_ε2": {"0.5 eV": 0.28, "0.75 eV": 0.0, "1 eV": 0.0, "1.25 eV": 0.0, "1.5 eV": 0.0, "2 eV": 0.0, "3 eV": 0.2, "5 eV": 0.88}, "plasmonic_quality_−ε1/ε2_at_633_nm": 1.8, "colour_CIELAB": {"L*": 68, "a*": 0, "b*": 1, "C*": 1}, "sunlight_absorbed_by_an_opaque_piece_percent": 63, "daylight_through_a_10_nm_film_percent": 82, "width_of_hyperbolic_range_eV": 2.93, "absorption_of_a_small_sphere_in_water_um2_per_um3": {"400 to 700 nm": 35, "700 to 1350 nm": 0.34}, "mean_interband_ε2_from_800_to_2500_nm": 0.03}, "ground_state": {"method": "r²SCAN", "program": "dft", "energy_above_hull_meV_per_atom": 120, "magnetic_order": "none"}, "notes_on_the_results": {"notes": ["A reflectance is a flat surface's at normal incidence, and the colour is that of its mirror reflection in daylight. They and ε are means over polarisations. The film is free-standing, and the sunlight is AM1.5G. The sphere is far smaller than the wavelength, and a value for a range is a mean over photon energy.", "The crystal is so anisotropic that the film is calculated from the whole tensor of ε, and not from its mean. The film's value is the daylight that passes through flat grains which are much wider than the wavelength, averaged over all their orientations, for unpolarised light that falls face on. A single crystal 10 nm thick would pass 56 to 97%, depending on its orientation. A film whose grains are far smaller than its thickness would pass 72%, by Bruggeman's effective medium. We haven't tested either model of the grains against a measured film, and grains of a size between them can give a value outside both.", "The free electrons' plasma energy is 3.93 eV (6.8 along a, 0.2 along b and 0.5 along c). The plasmon is given for light polarised along a, where the crystal conducts best. With the transitions between bands, the lowest plasmon lies at 3.40 eV, where that polarisation's ε₁ rises through zero and ε₂, with the free electrons' part, is 0.56. By axis, the lowest plasmons are: 3.40 eV along a, none under 8 eV along b and 0.26 eV along c.", "For light polarised along a, the ε₂ of the transitions between bands first reaches 1 at 4.05 eV. It stays under 1 from the plasmon up to 4.05 eV, which is a clear window of 0.66 eV.", "At 633 nm, by axis, ε is −8.6 + 0.61i along a, 3.8 + 0.00i along b and 3.7 + 0.00i along c. Depending on the polarisation, it reflects 96% along a, 10% along b and 10% along c, a contrast of 86 points.", "Between 0.5 and 5 eV, a small sphere of it in water absorbs with its most prominent peak at 2.55 eV, where its cross-section for each volume is 327 μm² per μm³ and ε is −3.5 + 0.28i for the polarisation that absorbs most. The sphere's plasmon needs ε₁ near −3.5 and a small ε₂.", "From 0.3 eV, the lowest energy that is looked at, to 3.23 eV the crystal is hyperbolic: ε₁ is negative for one polarisation and positive for another, and in both larger in size than ε₂. The loss matters least at 2.08 eV, where ε is −7.2 + 0.51i along a, 3.8 + 0.00i along b and 3.7 + 0.00i along c. Its upper end is set by the negative ε₁, and just beyond it ε is −0.42 + 0.43i along a.", "Its free electrons move almost only along one direction. Such a metal often opens a gap by a Peierls distortion, which needs a larger cell or less symmetry than the relaxation allows.", "The remaining notes are on the crystal's structure and ground state.", "The crystal lies 120 meV per atom above another structure of this formula, one built by analogy with a form of MgGeO₃, in space group P-1."]}, "run_times": {"this_property": ["r²SCAN single point with independent-particle optics (10 atoms, 480 k-points, 240-point k-mesh for the optics, 96 bands, k·p interpolation between the k-points): 60 s on 4 vCPUs (AMD EPYC)."]}}